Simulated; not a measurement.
{"formula": "MgCdTe2", "space_group": "Cm", "property": "band gap", "method": {"name": "HSE06, without phonons or spin–orbit coupling, but for the values that name the coupling", "program": "dft", "known_error": "In our tests on 150 semiconductors to which it gave 1 to 4 eV, HSE06 missed the measured gap by 0.3 eV on average, and was up to about 1 eV too narrow in ionic ones."}, "notes": ["The change that spin–orbit coupling makes to the gap is from HSE06 made self-consistent with it.", "In our tests on 16 gaps under 4 eV, HSE06 with the coupling was 0.2 eV narrower than measured on average, and it can be 1 eV narrower in an ionic crystal."], "values": {"band_gap_eV": 2.39, "gap_type": "direct", "valence_top_at": "Γ", "conduction_bottom_at": "Γ", "least_direct_gap_eV": 2.39, "band_gap_with_spin_orbit_eV": 2.11, "least_direct_gap_with_spin_orbit_eV": 2.11}, "structure": {"cell": {"a": 15.197, "b": 4.586, "c": 7.92, "beta": 100.07}, "sites": [["Mg", "2a", 0, 0, 0], ["Mg", "2a", 0.2507, 0, 0.7508], ["Cd", "2a", 0.5011, 0, 0.5003], ["Cd", "2a", 0.7504, 0, 0.2471], ["Te", "2a", 0.065, 0, 0.6922], ["Te", "2a", 0.3123, 0, 0.4398], ["Te", "2a", 0.5613, 0, 0.1826], ["Te", "2a", 0.814, 0, 0.9322]], "relaxed_in": "r²SCAN+rVV10", "starting_structure": "a calculated one from the Alexandria database"}, "ground_state": {"method": "r²SCAN+rVV10", "program": "dft", "energy_above_hull_meV_per_atom": 2, "band_gap_eV": 2.05, "band_gap_with_spin_orbit_eV": 1.8, "magnetic_order": "none"}, "run_times": {"this_property": ["HSE06 single point with band energies (8 atoms, 36 k-points, bands at 3 k-points): 46 s on 16 vCPUs (Intel Xeon).", "HSE06 single point (8 atoms, 16 k-points): 10 s on 16 vCPUs (AMD EPYC).", "HSE06+SOC single point (8 atoms, 16 k-points): 35 s on 16 vCPUs (AMD EPYC).", "Together these used 24 vCPU-minutes."]}}